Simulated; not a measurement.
{"formula": "La2PtBr2", "space_group": "R-3m", "property": "relaxed structure and formation energy", "method": {"name": "r²SCAN+rVV10", "program": "dft", "known_error": "On layered crystals in our tests, it missed measured formation enthalpies by 0.08 eV per atom and volumes by 1.9% on average. Its competing phases and elements may have used any of our builds. Put on one zero, their energies agreed within 0.13 meV per atom in nine of ten, but about one magnetic run in fifty ended in another state."}, "notes": ["The values with spin–orbit coupling rest on a further run, with no atom moved. All the others leave it out.", "The hull is built from a list of measured and predicted phases of these elements, in the same method. Most of those were relaxed by a learned potential and then loosely by DFT, which in a few left the potential's cell as it was.", "In our tests the cohesive energies of 22 transition metals missed by 0.4 eV per atom on average, and a compound carries its elements' errors in proportion.", "The formation energy is relative to double hcp La, fcc Pt and solid Br₂.", "Our list of phases has no other structure of this formula, so none was compared.", "Its two gaps alone don't show whether spin–orbit coupling has inverted the bands."], "caution": "Some of these results are doubtful; see the notes after them.", "values": {"formation_energy_eV_per_atom": -1.726, "energy_above_hull_meV_per_atom": 36, "cohesive_energy_eV_per_atom": 5.24, "band_gap_eV": 0.0, "states_at_fermi_level_per_eV_per_atom": 0.22, "unenhanced_sommerfeld_coefficient_mJ_per_K2_per_mol_of_atoms": 0.51, "density_g_per_cm3": 6.65, "volume_Å3_per_atom": 31.58, "magnetic_order": "none", "formation_energy_with_spin_orbit_eV_per_atom": -1.719, "band_gap_with_spin_orbit_eV": 0.08, "dimensions_of_bonding": 2, "is_polar": false, "nearest_neighbours_Å": {"La–Pt": 2.96, "La–Br": 3.12}, "neighbours": {"La": "3 Pt at 2.96 Å and 3 Br at 3.12 Å", "Pt": "6 La at 2.96 Å [octahedron]", "Br": "3 La at 3.12 Å"}, "lowest_mixture_of_other_formulas": [{"formula": "La3PtBr3", "space_group": "I4_132", "share_of_atoms": 0.467, "formation_energy_eV_per_atom": -1.755, "structure_is_by_analogy": true}, {"formula": "LaBr3", "space_group": "P6_3/m", "share_of_atoms": 0.267, "formation_energy_eV_per_atom": -2.301, "structure_is_from": "the Materials Project"}, {"formula": "LaPt", "space_group": "Cmcm", "share_of_atoms": 0.267, "formation_energy_eV_per_atom": -1.237, "structure_is_from": "the Materials Project"}], "energy_above_that_mixture_meV_per_atom": 36}, "structure": {"cell": {"a": 4.193, "c": 31.116}, "sites": [["La", "6c", 0, 0, 0.3881], ["Pt", "3a", 0, 0, 0], ["Br", "6c", 0, 0, 0.2155]], "relaxed_in": "r²SCAN+rVV10", "before_relaxation": {"source": "a guess, made by putting other elements into another crystal's structure, and relaxing or resizing it with learned potentials", "space_group": "R-3m", "cell": {"a": 4.248, "c": 33.169}, "sites": [["La", "6c", 0, 0, 0.3836], ["Pt", "3a", 0, 0, 0], ["Br", "6c", 0, 0, 0.2252]]}}, "notes_on_the_results": {"notes": ["DFT reaches this structure both by itself and after a learned potential has taken the relaxation's first steps. No distortion of lower symmetry was looked for, except any that an order of spins or orbitals brings, so the crystal may be unstable against one.", "The states at the Fermi level are averaged over about 0.1 eV. Its bands overlap so little that this average may be what gives it most of them, so they and the Sommerfeld coefficient are only rough.", "Through its 3 Br, La shares corners with 6 La (La–Br–La 85°). That count leaves out Pt.", "The strongest bonds, judged by their lengths, form layers, and the shortest contact between those is Br–Br at 3.89 Å.", "No lower state came from starting with parallel or opposed spins.", "It has no gap, as the valence and conduction bands overlap, by at least 0.19 eV."]}, "run_times": {"relaxation_and_ground_state": ["The learned potential PET-MAD, first guess at the structure, which DFT may not use (5 atoms): 12 s on 4 vCPUs (AMD EPYC).", "r²SCAN+rVV10 single point, 9 runs (5 atoms): from 11 s (64 k-points, spin-polarised) to 25 s (338 k-points, spin-polarised, light settings) on 4 vCPUs (Intel Xeon), summing to 2.5 min.", "r²SCAN+rVV10 single point, 7 runs (10 atoms, spin-polarised, light settings): from 7 s (169 k-points) to 36 s (196 k-points) on 16 vCPUs, summing to 2.0 min.", "r²SCAN+rVV10 relaxation, 3 runs (5 atoms): from 12 s (100 k-points, 5 steps) to 26 s (121 k-points, 7 steps) on 4 vCPUs (Intel Xeon), summing to 56 s.", "r²SCAN+rVV10 relaxation, 2 runs (5 atoms, 5 steps): 9 s (338 k-points) and 29 s (722 k-points) on 16 vCPUs (Intel Xeon).", "r²SCAN+rVV10 single point with band energies, 2 runs (5 atoms, 392 k-points): 16 s (bands at 180 k-points) and 19 s (bands at 542 k-points) on 16 vCPUs (Intel Xeon).", "r²SCAN+rVV10 single point with band energies, 2 runs (5 atoms, 392 k-points): 14 s (bands at 41 k-points) and 19 s (bands at 62 k-points) on 4 vCPUs (Intel Xeon).", "r²SCAN+rVV10 single point with density of states (5 atoms, 121 k-points, 968-point k-mesh for the density of states): 19 s on 4 vCPUs (Intel Xeon).", "r²SCAN+rVV10+SOC single point with density of states (5 atoms, 121 k-points, 968-point k-mesh for the density of states): 49 s on 16 vCPUs (Intel Xeon).", "r²SCAN+rVV10+SOC single point with band energies (5 atoms, 121 k-points, bands at 10 k-points): 14 s on 4 vCPUs (Intel Xeon).", "r²SCAN+rVV10+SOC single point with band energies (5 atoms, 121 k-points, with a search for the band edges over many further k-points): 5 s on 16 vCPUs (AMD EPYC).", "Together these used 85 vCPU-minutes."]}}